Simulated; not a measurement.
{"formula": "MnAl3", "space_group": "P4_2/mnm", "property": "Bader charges", "method": {"name": "r²SCAN, with Bader's analysis of the density", "program": "our DFT code", "known_error": "In our tests on over 100 crystals, our DFT code's and VASP's mean charges of an element differed by 0.01 e in the median, and by about 0.3 e at most, in perchlorates, where our DFT code's match a calculation with all the electrons."}, "notes": ["Sites are numbered by element in the order of the structure's list, and are given only where an element's atoms differ by 0.05 e or more.", "A Bader charge is not an oxidation state: in a salt it's usually smaller, and in an alloy it also counts how the atoms share the space.", "Our own script averages the atoms' charges, and gives any maximum of the density on a bond between two like atoms of a non-metal or metalloid to those atoms.", "Electrons between the atoms, as in an electride, count as an atom's unless the density has a maximum there.", "The remaining notes are on the crystal's structure and ground state.", "r²SCAN can give a metal moments that are too large, or that the real one lacks, and can choose the wrong order."], "caution": "The crystal's structure or ground state is in some doubt; see the notes after the results.", "structure": {"cell": {"a": 6.334, "c": 6.48}, "sites": [["Mn", "4f", 0.1405, 0.1405, 0], ["Al", "4c", 0, 0.5, 0], ["Al", "8j", 0.3372, 0.3372, 0.2575]], "relaxed_in": "r²SCAN", "starting_structure": "a calculated one from the Alexandria database"}, "values": {"mean_charges_e": {"Mn": -3.58, "Al": 1.19}, "charges_of_unlike_sites_e": {"Al1": 1.09, "Al2": 1.25}, "mean_basin_volumes_Å3": {"Mn": 29.8, "Al": 11.7}}, "ground_state": {"method": "r²SCAN", "program": "our DFT code", "energy_above_hull_meV_per_atom": 90, "magnetic_order": "antiferromagnetic"}, "notes_on_the_results": {"notes": ["The remaining notes are on the crystal's structure and ground state.", "Another structure of this formula, one built by analogy with a form of CrAl₃, in space group I4/mmm, lies 85 meV per atom below the crystal."]}, "run_times": {"this_property": ["Our DFT code, r²SCAN single point with Bader charges (16 atoms, 320 k-points, spin-polarised): 49 s on 16 vCPUs (AMD EPYC)."]}}